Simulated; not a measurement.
{"formula": "Y2Ru3Cu", "space_group": "R-3m", "property": "magnetic ground state among collinear orders", "method": {"name": "r²SCAN", "program": "dft", "known_error": "On metals with no moment on V to Ni or in an f shell in our tests, it told rightly whether a magnet has a net moment or is an antiferromagnet in 4 of 7, gave moments to 7 of 18 that have no magnetic order, and made weak magnets' moments several times too large. Its competing phases and elements may have used any of our builds. Put on one zero, their energies agreed within 0.13 meV per atom in nine of ten, but about one magnetic run in fifty ended in another state."}, "notes": ["The moments are spins alone, and a site's is that within a sphere whose radius is about 0.4 of its atom's shortest bond.", "r²SCAN can give a metal moments that are too large, or that the real one lacks, and can choose the wrong order."], "caution": "Some of these results are doubtful; see the notes after them.", "structure": {"cell": {"a": 5.256, "c": 13.036}, "sites": [["Y", "6c", 0, 0, 0.3777], ["Ru", "9d", 0.5, 0, 0.5], ["Cu", "3a", 0, 0, 0]], "relaxed_in": "r²SCAN", "starting_structure": "a calculated one from the Alexandria database"}, "values": {"magnetic_order": "antiferromagnetic", "kind_of_order_is_decided_in_this_method": false, "net_moment_μB_per_formula_unit": 0.0, "site_moments_μB": {"Y": [0.05, -0.05], "Ru": [0.56, -0.56]}, "list_of_orders": [{"order": "the ground state's order (spins opposed in all of the Ru–Ru pairs at 4.60 Å)", "energy_meV_per_magnetic_atom": -3.4}, {"order": "parallel spins (0.4 μB on Ru)", "energy_meV_per_magnetic_atom": 0}, {"order": "no moments", "energy_meV_per_magnetic_atom": 10.2}]}, "ground_state": {"method": "r²SCAN", "program": "dft", "energy_above_hull_meV_per_atom": 13}, "notes_on_the_results": {"notes": ["By their coarse meshes of k-points, the list's energies can be several meV off.", "The magnetic order is undecided, since the lowest states are too close to rank with confidence. One of them has a net moment of 1.1 μB per formula unit, and the values are for another. Spins are parallel out to 4.55 Å, and opposed in all of the Ru–Ru pairs at 4.60 Å and in none at 5.26 Å. The spins form alternating (001) layers, 4.3 Å apart.", "This is the lowest state found from seven collinear starts. The list's distances and energies, per Ru, are from rougher runs with fewer k-points, on the structure relaxed from parallel spins. With the full k-points, and relaxed only where that promised a gain, this state lies 2.3 meV per Ru below parallel spins. Relaxing this order promised next to no gain, so its structure is the one to which the parallel start relaxed.", "The ground state leaves out spin–orbit coupling, which is strong on Ru, and can change or remove the moments, and with them the order and any gap."]}}